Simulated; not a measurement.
{"formula": "CaCoRuO6", "space_group": "P312", "property": "altermagnetism and spin splitting", "method": {"name": "r²SCAN+U (U = 2.3 eV on Co)", "program": "dft", "known_error": "Its classing of a given order agreed with a second analysis for all 137 antiferromagnets in our tests, so it is as sure as the calculated order and structure."}, "notes": ["These values belong to the calculated collinear order, which may well not be the real one, and another order would have others.", "The remaining notes are on the crystal's structure and ground state.", "r²SCAN+U can choose the wrong magnetic order, or give one to a crystal that really has none."], "caution": "The crystal's structure or ground state is in some doubt; see the notes after the results.", "structure": {"cell": {"a": 4.986, "c": 4.964}, "sites": [["Ca", "1a", 0, 0, 0], ["Co", "1d", "1/3", "2/3", 0.5], ["Ru", "1f", "2/3", "1/3", 0.5], ["O", "6l", 0.003, 0.3816, 0.7089]], "relaxed_in": "r²SCAN+U (U = 2.3 eV on Co)", "starting_structure": "a calculated one from the Alexandria database"}, "values": {"is_altermagnet": false}, "ground_state": {"method": "r²SCAN+U", "program": "dft", "energy_above_hull_meV_per_atom": 72, "magnetic_order": "antiferromagnetic"}, "notes_on_the_results": {"notes": ["In the calculated order, spins are opposed in all of the Ru–Ru pairs at 4.96 Å and in 2/3 at 4.99 Å. The real crystal's pattern can be another.", "It isn't an altermagnet, since a translation takes one spin's atoms to the other's, which makes the two spins' bands the same at every k-point. None of the orders that were searched is one.", "The remaining notes are on the crystal's structure and ground state.", "The crystal has moments on Ru, which has no U, and in our tests on such compounds so narrow a gap in r²SCAN+U was typically a seventh of HSE06's.", "The ground state leaves out spin–orbit coupling, which is strong on Ru, and can change or remove the moments, and with them the order and any gap."]}}